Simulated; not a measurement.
{"formula": "MgMn2Ge4O12", "space_group": "C2", "property": "effective masses", "method": {"name": "r²SCAN+U without spin–orbit coupling or phonons, as the bare bands' conductivity masses, averaged over each edge's carriers at 300 K", "program": "The DFT code and BoltzTraP2 26.3.1"}, "notes": ["A carrier's mass is the harmonic mean over directions.", "The distance to the next band is the least at one k-point, among the states within 0.1 eV of the edge.", "A density-of-states mass is that of one band with both spins which would hold as many carriers.", "The moments are held in their order, which a real crystal may have lost at 300 K. Another order, even of nearly the same energy, can halve or double a heavy mass.", "Values are capped at 50 mₑ. A heavier mass is only rough, and the interpolation's noise can make it far too light.", "These masses can depend strongly on the U, and with the same U two codes differed by a quarter in one of our tests. Real carriers in such a crystal may hop as small polarons, which are left out.", "Coordinates of k are in the reciprocal axes of the conventional cell.", "The remaining notes are on the crystal's structure and ground state.", "In our tests on oxides, the gap in r²SCAN with a U missed measured ones by 0.5 eV on average, and was about as often too wide as too narrow.", "r²SCAN+U can choose the wrong magnetic order, or give one to a crystal that really has none."], "caution": "Some of these results are doubtful; see the notes after them.", "structure": {"cell": {"a": 9.841, "b": 8.628, "c": 5.644, "beta": 108.42}, "sites": [["Mg", "2a", 0, -0.0014, 0], ["Mn", "2a", 0, 0.3647, 0], ["Mn", "2b", 0, 0.1934, 0.5], ["Ge", "4c", 0.1993, 0.6846, 0.9763], ["Ge", "4c", 0.2041, 0.8681, 0.4884], ["O", "4c", 0.1106, 0.3543, 0.4105], ["O", "4c", 0.112, 0.185, 0.9217], ["O", "4c", 0.121, 0.0473, 0.4079], ["O", "4c", 0.1259, 0.7736, 0.6866], ["O", "4c", 0.1332, 0.8041, 0.1703], ["O", "4c", 0.1492, 0.4954, 0.9884]], "relaxed_in": "r²SCAN+U (U = 1.7 eV on Mn)", "starting_structure": "a calculated one from the Materials Project"}, "values": {"electron_mass_mₑ": 1.2, "electron_masses_by_direction_mₑ": {"along a": 0.73, "along b": 0.93, "normal to the ab plane": "over 50"}, "electron_density_of_states_mass_mₑ": 1.6, "effective_density_of_conduction_states_at_300_K_per_cm3": 5e+19, "conduction_bottom_at": "Γ", "distance_to_the_next_conduction_band_of_its_spin_eV": 0.38, "distance_to_the_conduction_bottom_of_the_other_spin_eV": 1.9, "hole_mass_mₑ": 6.1, "hole_masses_by_direction_mₑ": {"at 8° from the normal to the ab plane": 2.9, "at 8° from a": 13, "along b": 15}, "hole_density_of_states_mass_mₑ": 6.2, "effective_density_of_valence_states_at_300_K_per_cm3": 3.9e+20, "valence_top_at": "near k = (0.66, 0, −0.08)", "distance_to_the_next_valence_band_of_its_spin_eV": 0.39, "distance_to_the_valence_top_of_the_other_spin_eV": 1.25}, "ground_state": {"method": "r²SCAN+U", "program": "dft", "energy_above_hull_meV_per_atom": 65, "magnetic_order": "ferromagnetic", "kind_of_order_is_decided_in_this_method": false}, "notes_on_the_results": {"notes": ["Electrons, whose edge lies at Γ: 0.73 mₑ along a, 0.93 along b and 83 normal to the ab plane, with a harmonic mean of 1.22. Their density-of-states mass, that of one band with both spins which would hold as many carriers as all their valleys do, is 1.59 mₑ. At the edge's own wavevector, the next band of its spin lies 0.42 eV higher. Among the states within 0.1 eV of the edge, that vertical distance falls to about 0.38 eV. The other spin's edge lies about 1.90 eV higher.", "The gap of these bands, 1.16 eV, is well under HSE06's, 2.73, but HSE06 can overstate the gaps of such compounds, so either may be the nearer.", "The remaining notes are on the crystal's structure and ground state.", "The magnetic order is undecided, since the lowest states are too close to rank with confidence.", "The gap depends on the order: in r²SCAN+U and on the same k-points, another state, with opposed spins and no net moment, has a gap that is 0.07 eV wider."], "on_the_method": {"known_error": "We have no test on magnets or on bands as narrow as its holes', whose masses depend strongly on the functional and the U, and whose real carriers often hop as small polarons."}}, "run_times": {"this_property": ["r²SCAN+U single point with band energies, 5 runs (19 atoms, 240 k-points, spin-polarised): from 46 s (bands at 84 k-points) to 1.7 min (bands at 320 k-points) on 16 vCPUs (AMD EPYC), summing to 6.9 min.", "BoltzTraP2, band interpolation and Boltzmann transport (19 atoms, 4 bands, 601 irreducible k-points): 6 s on 4 vCPUs (AMD EPYC).", "Together these used 1.9 vCPU-hours."]}}